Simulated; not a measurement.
{"formula": "CaAuZnAl2", "space_group": "Imm2", "property": "orbital make-up of the electronic states", "method": {"name": "r²SCAN, with Löwdin's projections of the states", "program": "our DFT code", "known_error": "In our tests on 61 crystals, our DFT code and VASP agreed within 0.05 eV on a centre and 1 point on a share nine times in ten, but another choice of orbitals often changes a share by 10 to 60% of itself, and typically moves a centre by 0.1 eV, or by 0.3 for an early metal's d and 0.7 for a metal's p."}, "notes": ["Our DFT code projects the states on free atoms' orbitals, made orthogonal by Löwdin's method, and our own script averages over energy, so counts and shares are approximate.", "A shell's centre is the mean energy of the middle 80% of its filled states, over all its element's atoms, and its marks are the means around their 10% and 90% points. Its count includes its share of the bonds, so a formally empty shell has one too.", "In our tests against measurement (in arXiv:1505.05245 and arXiv:2007.11150), r²SCAN put the d states of Zn and Cd 1.6 to 3.2 eV too high.", "Energies are from the Fermi level, and states are counted down to −12 eV, or −17 for Zn 3d and Al 3p. A shell may have gaps between its marks, so its centre is a mean and needn't be a level. Weight in a distant band can pull a mark far out, and the centre too.", "Densities of states are of both spins, and are converged to about 5%, except beside narrow peaks and in dips. Those at the Fermi level are averaged over about 0.1 eV, so beside a steep edge they take in its tail.", "The rest of the states lies in shells that aren't named, such as most elements' outer s, or in no orbital, as between the atoms. Most metals' empty p shells aren't projected on, so their neighbours' counts and shares take in part of that weight.", "The empty d shell of Ca is projected on for the shares, and not for the counts.", "The d shell of Ca is wide enough to take in part of the neighbours' states, so its weight at the Fermi level can be too high.", "These states are calculated without spin–orbit coupling, which would split Au 5d."], "values": {"filled_shells": {"Au 5d": {"electrons_per_atom": 9.7, "centre_eV": -5.3, "lower_mark_eV": -6.3, "upper_mark_eV": -4.3}, "Zn 3d": {"electrons_per_atom": 10.0, "centre_eV": -7.47, "lower_mark_eV": -7.7, "upper_mark_eV": -6.9}, "Al 3p": {"electrons_per_atom": 2.8, "centre_eV": -2.88, "lower_mark_eV": -6.9, "upper_mark_eV": -0.4}}, "states_at_the_fermi_level_per_eV_per_atom": 0.39, "mean_states_per_eV_per_atom_in_ranges_from_the_fermi_level": {"−1.5 to 0 eV": 0.41, "−0.3 to 0 eV": 0.42, "0 to 0.3 eV": 0.37, "0 to 1.5 eV": 0.3}, "shares_at_the_fermi_level_percent": {"Al 3p": 49, "Ca 3d": 20, "Au 5d": 4, "Zn 3d": 1, "the rest": 26}, "states_at_the_fermi_level_per_eV_per_atom_of_its_element": {"Ca 3d": 0.4, "Au 5d": 0.077, "Zn 3d": 0.013, "Al 3p": 0.48}}, "structure": {"cell": {"a": 4.178, "b": 4.226, "c": 11.283}, "sites": [["Ca", "2a", 0, 0, 0], ["Au", "2a", 0, 0, 0.3931], ["Zn", "2b", 0, 0.5, 0.2493], ["Al", "2a", 0, 0, 0.6148], ["Al", "2b", 0, 0.5, 0.7573]], "relaxed_in": "r²SCAN", "starting_structure": "a calculated one from the Alexandria database"}, "ground_state": {"method": "r²SCAN", "program": "our DFT code", "energy_above_hull_meV_per_atom": 57, "magnetic_order": "none"}, "notes_on_the_results": {"notes": ["Within 1.5 eV of the Fermi level the density of states, per eV and atom and averaged over about 0.1 eV, is highest (0.51) at −0.60 eV. It stays above half of that from −2.58 to +1.03 eV, which reaches beyond those 1.5 eV. Within 1.5 eV of the Fermi level it is lowest (0.18) at +1.45 eV."]}, "run_times": {"this_property": ["Our DFT code, r²SCAN single point with density of states, 2 runs (5 atoms, 9×9×9 k-mesh, 17×17×17 k-mesh for the density of states): 21 to 24 s each on 16 vCPUs (AMD EPYC).", "Of these, the runs added for the analysis of the shells (methods run: r²SCAN) used 6.4 vCPU-minutes.", "Of these, the runs added for the analysis of the Fermi level (methods run: r²SCAN) used 5.6 vCPU-minutes.", "A calculation may also rest on runs that weren't added for it."]}}